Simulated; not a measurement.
{"formula": "Zr2NiSi", "space_group": "P2_1/m", "property": "phonon-limited electrical resistivity", "method": {"name": "Harmonic phonons and their coupling to the electrons by linear response in r²SCAN, without spin–orbit coupling, and then the Boltzmann equation, whose result our own script scales to the converged plasma energy", "program": "dft", "known_error": "In our tests it gave 0.35 to 1.6 times the measured resistivities of 37 compounds, and typically 0.85 times."}, "notes": ["The mesh of phonons stands for a supercell 13 Å wide. The electrons' smearing of 0.4 eV, with which the phonons were calculated, can hide a weak charge-density wave. For the sums over the Fermi surface, the phonons and their coupling were interpolated onto a much denser mesh.", "The resistivity that is given without an axis is the inverse of the conductivity's mean over directions, the mean free path is a mean too, and the plasma energy a root mean square.", "Spin fluctuations are left out, and if they are strong here they would add to the resistivity.", "In our tests on 20 superconductors, λ in r²SCAN was typically 1.5 times the value inferred from experiment."], "caution": "Some of these results are doubtful; see the notes after them.", "structure": {"cell": {"a": 5.374, "b": 3.695, "c": 7.537, "beta": 110.97}, "sites": [["Zr", "2e", 0.2109, 0.25, 0.4368], ["Zr", "2e", 0.2132, 0.25, 0.9178], ["Ni", "2e", 0.6429, 0.25, 0.2928], ["Si", "2e", 0.6504, 0.25, 0.7893]], "relaxed_in": "r²SCAN", "starting_structure": "a calculated one from the Alexandria database"}, "values": {"resistivity_300K_microohm_cm": 59, "principal_resistivity_300K_microohm_cm": [42, 65, 85], "directions_of_principal_resistivity": ["along b", "at 20° to a", "at 41° to c"], "resistivity_rise_300K_percent_per_K": 0.37, "resistivity_77K_microohm_cm": 8.7, "resistivity_of_8nm_wire_along_best_of_three_axes_300K_microohm_cm": 51, "current_weighted_mean_free_path_300K_nm": 2.8, "drude_lifetime_300K_fs": 7.6, "electronic_thermal_conductivity_by_wiedemann_franz_300K_W_per_m_K": 12, "plasma_energy_eV": 3.3, "principal_plasma_energy_eV": [2.7, 3.1, 4.0], "directions_of_principal_plasma_energy": ["at 41° to c", "at 20° to a", "along b"], "root_mean_square_fermi_speed_1e6_m_per_s": 0.31, "states_of_both_spins_at_fermi_level_per_eV_per_atom": 0.75, "electron_phonon_coupling_lambda": 0.53, "transport_electron_phonon_coupling": 0.56, "phonon_energy_below_which_half_of_the_transport_coupling_lies_meV": 18, "phonon_energy_below_which_half_of_the_resistivity_at_77K_lies_meV": 16}, "ground_state": {"method": "r²SCAN", "program": "dft", "energy_above_hull_meV_per_atom": 47, "magnetic_order": "none"}, "notes_on_the_results": {"notes": ["The density of states is averaged over much less than 0.1 eV, and a mean over that range differs from it.", "In μΩ cm, the resistivity is 1207 times the transport coupling, λ_tr, over the square of the plasma energy in eV, times 0.95 for how fully 300 K excites the phonons, and times 1.01 for the rest: the current favours the states that scatter least, and the bands change within kT of the Fermi level. The rise with temperature and the value at 77 K are by Ziman's formula, which at 77 K lay 10 to 80% above the full Boltzmann equation in our tests.", "The mean free path is so short that a real crystal's resistivity would begin to saturate, below the value given. The wire is a square one along b, the best of three directions at right angles, whose walls scatter every electron diffusely. Wires in other directions may differ: in our two tests on cubic metals, they gave up to 7% more in NiAl, and about twice as much in ReO₃.", "The mean free path isn't scaled to the converged plasma energy, and its convergence with the mesh for the Fermi surface wasn't checked. With an eighth of the points on the mesh for the Fermi surface, the resistivity comes out within 1%, and the wire's differs by 1%. The full mesh's density of states is within 3% of the converged one. The phonons' own mesh wasn't refined. At q = (0, 0, 0.5), q = (0, 0.5, 0.5), q = (0.5, 0, 0), q = (0.5, 0, −0.5), q = (0.5, 0.5, 0) and q = (0.5, 0.5, −0.5) in the reciprocal axes of the cell that is given, where a distortion would double the primitive cell, the phonons are merely interpolated, so an instability there could be missed."]}, "run_times": {"this_property": ["r²SCAN single point, 2 runs (8 atoms): 26 s (72 k-points) and 26 s (630 k-points) on 4 vCPUs.", "r²SCAN relaxation (8 atoms, 270 k-points, 3 steps): 22 s on 4 vCPUs (Intel Xeon 6975P-C).", "r²SCAN DFPT electron–phonon coupling with its ground state, Boltzmann resistivity and Eliashberg equations (8 atoms, 324 k-points, 12-point q-mesh, 6,144-point fine k- and q-mesh): 87 min on 60 vCPUs (Intel Xeon).", "Together these used 87 vCPU-hours."]}}